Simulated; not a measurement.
{"formula": "Rb3Mn2F7", "space_group": "I4/mmm", "property": "refractive index and optical absorption", "method": {"name": "r²SCAN+U by independent particles, moved to HSE06's gap, without excitons, local fields, phonons or spin–orbit coupling", "program": "dft", "known_error": "We have no test on magnets, and in our tests on 54 other crystals with direct gaps over 1.2 eV, it missed the refractive index measured below the gap by 3% on average."}, "notes": ["In a magnet one shift for all transitions is crude, and those within an ion's own shell, which colour many such crystals, are missing.", "The onsets share the error of HSE06's gap. We have no test on such salts of divalent manganese, and in our tests on ten ionic halides without moments, to which it gave 4 to 6 eV, HSE06 was 1.1 to 2.6 eV narrower than the measured band gap.", "The remaining notes are on the crystal's structure and ground state.", "In our tests on five chlorides and bromides, the gap in r²SCAN with a U was up to 1.5 eV too narrow. We have tested no fluoride, whose gap may be several eV too narrow.", "r²SCAN+U can choose the wrong magnetic order, or give one to a crystal that really has none."], "structure": {"cell": {"a": 4.242, "c": 22.304}, "sites": [["Rb", "2a", 0, 0, 0], ["Rb", "4e", 0, 0, 0.1853], ["Mn", "4e", 0, 0, 0.4043], ["F", "2b", 0, 0, 0.5], ["F", "4e", 0, 0, 0.3101], ["F", "8g", 0, 0.5, 0.0947]], "relaxed_in": "r²SCAN+U (U = 1.7 eV on Mn)", "starting_structure": "a calculated one, made by putting other elements into a structure from the Materials Project or the Crystallography Open Database and relaxing it with the learned potential PET-OMat"}, "values": {"refractive_index_at_long_wavelengths": 1.48, "electronic_permittivity": 2.2, "refractive_index_at_589_nm": 1.49, "birefringence_at_long_wavelengths": 0.001, "birefringence_at_589_nm": 0.001, "abbe_number": 80, "onset_of_direct_absorption_at_1_per_μm_eV": 6.72, "onset_above_band_gap_eV": 1.55, "onset_of_direct_absorption_at_10_per_μm_eV": 7.71, "direct_absorption_at_589_nm_per_μm": 0, "efficiency_of_an_ideal_solar_cell_0.5_μm_thick_by_direct_absorption_percent": 0.0}, "ground_state": {"method": "r²SCAN+U", "program": "dft", "energy_above_hull_meV_per_atom": 0, "magnetic_order": "antiferromagnetic"}, "notes_on_the_results": {"notes": ["Every transition is moved up by 1.02 eV, which makes the least direct gap 5.21 eV, as in HSE06. The band gap in HSE06 is 5.17 eV, and without phonons nothing is absorbed between the two.", "The transition across r²SCAN+U's least direct gap is forbidden or nearly so: its Kane energy 2|p|²/m is under 0.01 eV. The first transition at that point whose mean Kane energy is 1 eV or more lies 2.98 eV higher.", "Direct absorption that is under 1 per μm, but can still matter in a thick piece, begins at the least direct gap of 5.21 eV.", "Some polarisation reaches 1 per μm at 6.67 eV, and at 6.75 eV all of them do, a spread of 0.08 eV. By axis, it is first reached at 6.75 eV across c and 6.67 eV along c.", "Up to 12 eV, the mean ε₂, smoothed by 0.1 eV, has peaks of 1.0 at 8.0 eV and 1.5 at 10.2 eV."]}, "run_times": {"this_property": ["HSE06 single point with band energies (24 atoms, 20 k-points, bands at 6 k-points, spin-polarised): 83 s on 16 vCPUs (AMD EPYC).", "r²SCAN+U single point with independent-particle optics (24 atoms, 100 k-points, 208 bands, k·p interpolation between the k-points, spin-polarised): 83 s on 16 vCPUs (AMD EPYC).", "r²SCAN+U single point with independent-particle optics (24 atoms, 100 k-points, 1 k-point for the optics, 65 empty bands, spin-polarised): 49 s on 16 vCPUs (AMD EPYC).", "Together these used 57 vCPU-minutes."]}}